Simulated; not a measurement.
{"formula": "Hf2Cr2C3", "space_group": "C2/m", "property": "surface energy and work function", "of": {"face": "(0 0 1)", "termination": "Cr, with C at 0.36 Å beneath it as cut"}, "method": {"name": "r²SCAN on a slab", "program": "dft", "known_error": "In our r²SCAN tests on four faces of Fe and Ni, work functions were 0.25 to 1.0 eV too low, and Fe's mean surface energy matched measurement; other magnets' are untested."}, "notes": ["The slab was started in the crystal's magnetic order, and no other was tried at the face.", "The surface stress is rough: in our test on one face of a metal, it went from 0.8 to 1.9 N/m with the mesh and the thickness.", "The moments are sizes, for each element's outermost atoms, however deep those lie. Each is within a sphere whose radius is about 0.4 of its atom's shortest bond, so a change in that bond at the face changes the value by that alone.", "The cut breaks 23.8 Hf–Cr (3.21 Å), 11.9 Cr–C (1.98 Å), 11.9 Cr–Cr (2.68 Å) and 5.9 Hf–Hf (3.51 Å) bonds per nm², for the two new faces together.", "The slab is bare and stoichiometric. A learned potential (PET-OMat) chose its cut and starting positions, from which r²SCAN relaxed it. A reconstruction may have been missed, and no other thickness was tried.", "The values leave out spin–orbit coupling.", "The remaining notes are on the crystal's structure and ground state.", "r²SCAN puts the magnetic metals Cr, Fe and Co too low in energy beside many of their compounds, so one that has been made can seem unstable, most of all where that element is among its competing phases.", "r²SCAN can give a metal moments that are too large, or that the real one lacks, and can choose the wrong order."], "caution": "Some of these results are doubtful; see the notes after them.", "values": {"surface_energy_J_per_m2": 1.9, "work_function_eV": 3.91, "tensile_surface_stress_averaged_over_directions_N_per_m": 0.7, "outer_atoms_move_out_from_slab_middle_A": {"Cr": -0.03}, "moment_within_spheres_of_topmost_atoms_μB": {"Cr": 2.12}, "their_moment_within_spheres_in_the_crystal_μB": {"Cr": 1.23}}, "structure": {"cell": {"a": 10.68, "b": 3.148, "c": 5.21, "beta": 109.52}, "sites": [["Hf", "4i", 0.3898, 0, 0.1638], ["Cr", "4i", 0.1552, 0, 0.3366], ["C", "2a", 0, 0, 0], ["C", "4i", 0.2454, 0, 0.7357]], "relaxed_in": "r²SCAN", "starting_structure": "a calculated one, made by putting other elements into a structure from the Materials Project or the Crystallography Open Database and relaxing it with the learned potential PET-OMat", "slab": {"atoms": 28, "thickness_A": 19.6, "surface_cell": {"a": 3.15, "b": 5.57, "gamma": 106.4}}}, "ground_state": {"method": "r²SCAN", "program": "dft", "energy_above_hull_meV_per_atom": 56, "magnetic_order": "antiferromagnetic"}, "notes_on_the_results": {"notes": ["Those differ slightly, which adds to the error of any difference between the runs, and can by itself fail a check."]}, "run_times": {"this_property": ["The learned potential PET-OMat, first guess at the structure, which DFT may not use (14 atoms): 11 s on 4 vCPUs (Intel Xeon).", "The learned potential PET-OMat, screening and relaxations of candidate slabs, 4 runs: from 38 s (at most 106 atoms, 1 face) to 3.6 min (at most 96 atoms, 13 faces) on 16 vCPUs, summing to 6.7 min.", "r²SCAN relaxation in a fixed cell, 2 runs (spin-polarised, cell with vacuum): 7 s (28 atoms, 84 k-points, 5 steps) and 9 s (70 atoms, 24 k-points, 6 steps) on one H100 GPU.", "r²SCAN relaxation in a fixed cell (42 atoms, 48 k-points, spin-polarised, cell with vacuum, 7 steps): 2.8 min on 16 vCPUs (AMD EPYC).", "r²SCAN single point, 3 runs (spin-polarised): from 6 s (14 atoms, 1,260 k-points) to 10 s (70 atoms, 48 k-points, cell with vacuum) on one H100 GPU, summing to 24 s.", "r²SCAN single point, 5 runs (spin-polarised): from 82 s (14 atoms, 1,392 k-points) to 14 min (84 atoms, 54 k-points, cell with vacuum) on 16 vCPUs, summing to 27 min.", "r²SCAN relaxation in a fixed cell (84 atoms, 24 k-points, spin-polarised, cell with vacuum, 7 steps): 6.2 h on 16 vCPUs (AMD EPYC).", "Together these used 109 vCPU-hours and 40 s of an H100.", "These runs were for 4 cuts of its faces together."]}}